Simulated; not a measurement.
{"formula": "RbZn2(HPO4)(PO4)", "space_group": "P-1", "property": "point defect", "of": {"defect": "In on Zn's site", "site": ["Zn", "2i", 0.3094, 0.3887, 0.8883]}, "method": {"name": "r²SCAN supercell at one k-point, searched from several starting structures in PBEsol, relaxed in VASP, given its energies by single points in our DFT code, corrected for its size, and set against HSE06's band edges", "program": "VASP 6.6.1 for the supercells' structures, with our DFT code for their energies, our DFT code for the band edges and the permittivity, and pydefect 0.10.1 for the correction", "known_error": "Twenty donors' levels were 0.15 eV from measured ones on average, but the seven deeper than 0.1 eV were 0.4 off and the worst 1.4; formation energies were 0.5 eV off for Schottky and Frenkel pairs, nearly all in halides, and a like calculation of neutral oxygen vacancies was 0.8 eV off. All those tests but the oxygen vacancies' had VASP's energies for the supercells, and not our DFT code's. The cells weren't relaxed again in our DFT code, which would usually change the energies only slightly. A capture's relaxation and emission peak are more sensitive to that."}, "notes": ["The remaining notes are on the crystal's structure and ground state.", "The gap in r²SCAN is typically 20 to 30% too narrow, by our tests."], "caution": "Some of these results are doubtful; see the notes after them.", "structure": {"cell": {"a": 5.237, "b": 8.87, "c": 9.76, "alpha": 75.36, "beta": 77.3, "gamma": 73.74}, "sites": [["Rb", "2i", 0.2079, 0.2064, 0.3213], ["Zn", "2i", 0.1144, 0.1166, 0.7734], ["Zn", "2i", 0.3094, 0.3887, 0.8883], ["H", "2i", 0.44, 0.5797, 0.5963], ["P", "2i", 0.17, 0.7443, 0.9506], ["P", "2i", 0.3876, 0.7471, 0.3862], ["O", "2i", 0.0282, 0.2686, 0.9021], ["O", "2i", 0.0706, 0.9046, 0.8528], ["O", "2i", 0.0849, 0.7971, 0.3863], ["O", "2i", 0.1475, 0.6116, 0.8823], ["O", "2i", 0.4285, 0.6951, 0.5493], ["O", "2i", 0.4557, 0.7265, 0.9757], ["O", "2i", 0.4732, 0.3983, 0.6844], ["O", "2i", 0.4834, 0.1119, 0.6801]], "relaxed_in": "r²SCAN", "starting_structure": "a measured one from the Crystallography Open Database"}, "values": {"host_band_gap_eV": 5.96, "stable_charges": [1, -1], "transition_levels": [{"charges": "+1/-1", "above_valence_band_eV": 4.04, "below_conduction_band_eV": 1.92}], "formation_energy_with_fermi_level_at_valence_band_top_eV": {"+1": -1.9, "0": 2.3, "-1": 6.19}, "formation_energy_with_fermi_level_in_mid_gap_eV": 1.08, "growth_for_these_energies": {"favours_the_defect": "most", "chemical_potentials_from_elements_at_0_K_eV": {"In": -2.29, "Zn": -1.77}, "in_equilibrium_with": ["H₂ gas at 1000 K and 1 bar", "solid RbZn₄(PO₄)₃ (structure by analogy)", "solid InPO₄·2H₂O from the Materials Project", "solid RbInP₂O₇ from the Materials Project", "solid RbZnPO₄ from the Materials Project"]}, "capture_of_a_carrier": {"charge_before": -1, "captures": "hole", "zero_phonon_line_eV": 3.88, "relaxation_energy_eV": 1.68, "mean_phonon_energy_meV": 57, "huang_rhys_factor": null, "classical_barrier_to_nonradiative_capture_eV": 0.72, "emission_peak_if_radiative_eV": 2.2, "emission_width_at_300_K_eV": 0.81}}, "ground_state": {"method": "r²SCAN", "program": "our DFT code", "energy_above_hull_meV_per_atom": 0, "magnetic_order": "none"}, "notes_on_the_results": {"notes": ["Charges from +1 to −1 were calculated, in a supercell of 84 atoms whose images lie 11.4 Å apart. There, at one mean-value k-point, away from Γ, VASP relaxed 13 defect structures with PBEsol, and then, with r²SCAN, the best at each charge that the defect held. A relaxation stops, often at its first step in the second functional, once it is predicted to gain under 4 meV more in the first or 8 meV in the second, and that gain is counted. One that runs out of steps may have up to 50 meV left. The size correction (after Kumagai and Oba) uses a static permittivity of 5.0 to 5.9 by axis. Of two sites it is on the one that is lowest at a charge of +1, by 0.24 eV in PBEsol. Its other charges were started only there, and on another site its levels may differ.", "Aligned by the mean electrostatic potential, HSE06's valence-band top lies 0.91 eV below r²SCAN's, and its conduction-band bottom 0.40 eV above r²SCAN's, whose gap is 4.65 eV with the supercell's settings. Unless it is said below, a deep level stays put while those edges move, so its depth changes by that edge's shift.", "The formation energies and levels are from single points in our DFT code with r²SCAN, at the same k-point, on the structures that VASP relaxed: the perfect cell's and the defect's at charges of +1, 0 and −1. The elements' energies are our DFT code's too, as the chemical potentials are. The structures, the spins, the orbitals that decide which states count and the relaxation that follows a capture are VASP's. So are r²SCAN's own gap and band edges above, and the energy by which the perfect crystal traps a carrier, which therefore compares only roughly with the energies here.", "The level (+1/−1) takes more than one electron at once (negative U), and there the charge 0 lies 0.16 eV higher.", "At a charge of +1, it has 5 O at 2.02 to 2.34 Å, where Zn had 4 O at 1.91 to 2.01 Å. At a charge of −1, it has 4 O at 2.23 to 2.51 Å, where Zn had 4 O at 1.91 to 2.01 Å (of which 1 O is now 3.09 Å away), and lies 0.5 Å off the site, and one O atom has moved 1.4 Å away from the defect's site.", "At a charge of −1 the defect can capture a hole from the valence-band top, which frees 3.88 eV. The atoms then move, by 8.0 amu^½ Å in mass-weighted distance, and give 1.68 eV to phonons, so the emission peaks at 2.20 eV. Of that relaxation, 0.42 eV is the correction for the cell's size, mostly for the ions' polarisation beyond it. The motion and its forces are only those within the cell. By the forces that set off that motion, the phonons' mean energy is 57 meV, and so the Huang–Rhys factor is 29. That makes the band 0.73 eV wide at half its height in the cold, and 0.81 eV at 300 K. The two states' parabolas cross 0.72 eV up, which is the classical barrier to capture without light. Any error in HSE06's gap passes into these energies. This capture is at the level (0/−1), 3.88 eV above the valence-band top and 2.08 eV below the conduction-band bottom. That isn't among the levels above, since the state at a charge of 0 misses being stable by 0.16 eV where it comes nearest. In that state, with one unpaired electron and 54% of the atoms' spin on one In, it has 4 O at 2.11 to 2.36 Å, where Zn had 4 O at 1.91 to 2.01 Å, and lies 0.3 Å off the site, and one O atom has moved 0.7 Å away from the defect's site. Stiff modes rule the phonons' mean energy, and far softer ones the atoms' motion, so that Huang–Rhys factor can't be trusted. The hole is taken from its band's edge, though by this method it first traps itself in this crystal, by 0.84 eV, which would lower the zero-phonon line by as much. In our tests in GaN, this method's emission peaks were 0.15 to 0.9 eV too low.", "H₂ and O₂ are taken as no richer than at 1000 K and 1 bar, and all else is at 0 K. With the Fermi level less than 1.90 eV above the valence-band top its energy is below zero, so it would form until it had pushed the Fermi level back.", "Only the nearest neighbours are listed, so longer bonds may be left out. HSE06 often makes so wide a gap too narrow, by a few tenths of an eV or, in the widest, by over 2 eV, so levels may lie further from one edge or both than is given, and one just inside the true gap may be missed. The edges' error also passes into the formation energies of charged states, and of those with a shallow or localised carrier."]}, "run_times": {"this_property": ["Our DFT code, r²SCAN single point (28 atoms, 24 k-points): 17 s on 4 vCPUs (AMD EPYC).", "Our DFT code, HSE06 single point with band energies (28 atoms, 18 k-points, bands at 1 k-point): 3.2 min on 16 vCPUs (AMD EPYC).", "Our DFT code, r²SCAN single point with band energies (28 atoms, 56 k-points, bands at 4 k-points): 9 s on 16 vCPUs (AMD EPYC).", "Our DFT code, r²SCAN DFPT Γ-point phonons, permittivity and Born charges with their ground state (28 atoms, 24 k-points, further k-points of its own for the field's response): 86 s on 16 vCPUs (AMD EPYC).", "pydefect, finite-size charge corrections, 13 runs: 2 to 3 s each on 4 vCPUs (AMD EPYC), summing to 33 s.", "Our DFT code, r²SCAN single point, 4 runs (84 atoms, 1 k-point): from 33 s to 54 s (both of those: charged cell) on 4 vCPUs (Intel Xeon), summing to 2.9 min.", "Its runs, timed or not, include those on the perfect crystal, and any on an element, but not those behind its hull of competing phases."]}}